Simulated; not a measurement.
{"series": "HF* → F* + H* on MnP-type RhSi(011)", "what_changes": "the layer that covers the face", "about": "These values are gathered from the members' own records, and the series may have further members that aren't given here. A pair of members is compared in the methods that have both. The methods disagree on it if two put it in opposite orders, each by more than any stated margin, and it's otherwise too close to tell if one is within that margin. Signs are counted likewise. A percentage is null where the mean size is within the margin. Agreement between methods doesn't show that they're right.", "quantities": [{"quantity": "the top above the free molecule, in eV", "methods_and_checks": ["Plane-wave PAW DFT. rev-vdW-DF2 made the structures and vibrations, from starts that learned potentials proposed, and r²SCAN+rVV10, optB88-vdW and RPBE are single points on those structures. optB88-vdW is close kin to rev-vdW-DF2, so their agreement shows little. RPBE has no dispersion, so it binds large fragments too weakly, to the slab and to each other. A star marks what is adsorbed. Energies are electronic, with no zero-point energy unless they say so. PET-MAD ran with D3 dispersion. A covered cell keeps its whole layer, and no barrier to getting through that is counted. Against 15 barriers of small molecules on Ru, Rh, Ir and NiAl, derived from measurements (three are those of functionals that match molecular beams, one of them RPBE), the mean absolute error was 0.41 eV (46% of the mean size) in rev-vdW-DF2, 0.50 (55%) in r²SCAN+rVV10, 0.35 (39%) in optB88-vdW and 0.16 (18%) in RPBE. On average rev-vdW-DF2 put the 7 from the gas 0.56 eV (77%) too low, the 5 splittings on the surface 0.29 eV (31%) too low and the 3 recombinations 0.28 eV (22%) too high. In rev-vdW-DF2, 29 differences between them of over 0.2 eV (0.87 on average) were 58% off, and 86% had the right sign. So rev-vdW-DF2 missed our pass mark (0.2 eV and 25%, with differences under 50% off and 85% right in sign). RPBE met it. Trends between faces are barely tested. No measured case had a halogen, a precursor or a large ligand, or was on Mo or a silicide. That check is of clean faces. Among spectators only two values were checked, water's binding among O on Ru and CO's barrier to burning among O on Rh (with 0.44 of a layer, against the measured 0.5), and the mean absolute error was 0.18 eV (20% of the mean size) in rev-vdW-DF2, 0.33 (37%) in r²SCAN+rVV10, 0.18 (21%) in optB88-vdW and 0.27 (30%) in RPBE. These are too few for a pass."], "members": [{"member": "none", "rev-vdW-DF2": -0.19, "r²SCAN+rVV10": -0.25, "optB88-vdW": -0.16, "RPBE": 0.15}, {"member": "F*, 16 in the cell, or 10.1 a nm²", "note": "Its own record lists doubts. ", "rev-vdW-DF2": 0.11, "r²SCAN+rVV10": -0.01, "optB88-vdW": 0.08, "RPBE": 0.52}, {"member": "F*, 28 in the cell, or 17.7 a nm²", "note": "On the lowest proposed path DFT couldn't converge this step's saddle, so the barrier is only an estimate, which may be too high or too low. Its own record lists doubts. ", "r²SCAN+rVV10": 0.74, "optB88-vdW": 0.93, "RPBE": 1.55}]}]}